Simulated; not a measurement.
{"formula": "NbMnP", "space_group": "P2_1/m", "property": "electric field gradients and quadrupole couplings", "method": {"name": "r²SCAN", "program": "dft", "known_error": "In our tests on 74 crystals, none a known magnet or with a U, 83 quadrupole couplings lay typically 10% from the measured ones, but small ones can be far off, and in four salts with nearly degenerate d orbitals Fe's Mössbauer splittings were mostly 1.6 to 3 times too large."}, "notes": ["The gradients are for atoms at rest. Vzz is the tensor's principal value of largest size. A coupling is the size of eQVzz/h, for the isotope's tabulated quadrupole moment Q (Stone, IAEA, INDC(NDS)-0833, 2021). A site's number counts its element's sites in the structure's order.", "The gradients are those of the magnetic state, whose order, uneven filling of the orbitals or slight distortion can give a site a gradient or an asymmetry that the structure's symmetry forbids. Where it makes a site's atoms differ, the largest is given. An NQR line leaves out the hyperfine field of that order, which would split it.", "The remaining notes are on the crystal's structure and ground state.", "A non-collinear magnetic order, of which none was calculated, may be lower.", "r²SCAN can give a metal moments that are too large, or that the real one lacks, and can choose the wrong order."], "caution": "Some of these results are doubtful; see the notes after them.", "structure": {"cell": {"a": 6.35, "b": 3.486, "c": 10.986, "beta": 90.11}, "sites": [["Nb", "2e", 0.0287, 0.25, 0.2175], ["Nb", "2e", 0.5376, 0.25, 0.1163], ["Nb", "2e", 0.6455, 0.25, 0.4157], ["Mn", "2e", 0.0082, 0.25, 0.5873], ["Mn", "2e", 0.1391, 0.25, 0.9589], ["Mn", "2e", 0.637, 0.25, 0.7052], ["P", "2e", 0.2415, 0.25, 0.4203], ["P", "2e", 0.2655, 0.25, 0.7505], ["P", "2e", 0.7619, 0.25, 0.9134]], "relaxed_in": "r²SCAN", "starting_structure": "a calculated one from the Alexandria database"}, "values": {"sites": {"Nb1": {"Vzz_1e21_V_per_m2": -5.0, "asymmetry": 0.54, "Vzz_axis": "at 85° to its shortest bond (to P)", "isotope": "93Nb", "quadrupole_coupling_size_MHz": 38.7, "highest_NQR_line_MHz": 6.29}, "Nb2": {"Vzz_1e21_V_per_m2": -2.0, "asymmetry": 0.7, "Vzz_axis": "towards a neighbouring P", "isotope": "93Nb", "quadrupole_coupling_size_MHz": 15.5, "highest_NQR_line_MHz": 2.48}, "Nb3": {"Vzz_1e21_V_per_m2": -6.22, "asymmetry": 0.22, "Vzz_axis": "along a (towards a neighbouring P)", "isotope": "93Nb", "quadrupole_coupling_size_MHz": 48.1, "highest_NQR_line_MHz": 7.99}, "Mn1": {"Vzz_1e21_V_per_m2": -1.73, "asymmetry": 0.98, "isotope": "55Mn", "quadrupole_coupling_size_MHz": 13.8, "highest_NQR_line_MHz": 3.66}, "Mn2": {"Vzz_1e21_V_per_m2": 1.88, "asymmetry": 0.38, "isotope": "55Mn", "quadrupole_coupling_size_MHz": 15.0, "highest_NQR_line_MHz": 4.37}, "Mn3": {"Vzz_1e21_V_per_m2": 1.58, "asymmetry": 0.38, "isotope": "55Mn", "quadrupole_coupling_size_MHz": 12.6, "highest_NQR_line_MHz": 3.69}, "P1": {"Vzz_1e21_V_per_m2": 0.56, "asymmetry": 0.96}, "P2": {"Vzz_1e21_V_per_m2": -1.25, "asymmetry": 0.25}, "P3": {"Vzz_1e21_V_per_m2": -1.77, "asymmetry": 0.24}}}, "ground_state": {"method": "r²SCAN", "program": "dft", "energy_above_hull_meV_per_atom": 19, "magnetic_order": "ferrimagnetic", "kind_of_order_is_decided_in_this_method": false}, "notes_on_the_results": {"notes": ["By Löwdin's projections, Nb1's d orbitals hold 4.56 electrons, and dxy + dx²−y² − (dxz + dyz)/2 − dz² is −0.08, with z along the axis of Vzz; Nb2's d orbitals hold 4.51 electrons, and dxy + dx²−y² − (dxz + dyz)/2 − dz² is −0.07, with z along the axis of Vzz; Nb3's d orbitals hold 4.53 electrons, and dxy + dx²−y² − (dxz + dyz)/2 − dz² is −0.13, with z along the axis of Vzz. These counts move charge from anions to cations, so they compare only between sites with like neighbours, and to about 0.03 electron. A positive imbalance makes Vzz more positive, but uneven p orbitals, which aren't counted, often outweigh it.", "At Mn1, Mn2, Mn3, P1, P2 and P3, a coarser mesh of k-points may change the gradient by up to a quarter, or by 0.04 × 10²¹ V/m² where it is small.", "Where the asymmetry is near 1, Vzz's sign and axis say little.", "The remaining notes are on the crystal's structure and ground state.", "The crystal lies 19 meV per atom above another structure of this formula, one from the Materials Project in space group Pnma.", "The magnetic order is undecided, since the lowest states are too close to rank with confidence."]}, "run_times": {"this_property": ["r²SCAN single point with electric field gradients, 2 runs (18 atoms, spin-polarised): 1.7 min (336 k-points) and 3.6 min (728 k-points) on 16 vCPUs (Intel Xeon).", "r²SCAN single point (18 atoms, 384 k-points, spin-polarised): 3.8 min on 16 vCPUs (Intel Xeon).", "Together these used 2.4 vCPU-hours."]}}